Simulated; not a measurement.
{"formula": "Ba5Au2", "space_group": "C2/c", "property": "Bader charges", "method": {"name": "r²SCAN, with Bader's analysis of the density", "program": "our DFT code", "known_error": "In our tests on over 100 crystals, our DFT code's and VASP's mean charges of an element differed by 0.01 e in the median, and by about 0.3 e at most, in perchlorates, where our DFT code's match a calculation with all the electrons."}, "notes": ["Sites are numbered by element in the order of the structure's list, and are given only where an element's atoms differ by 0.05 e or more.", "A Bader charge is not an oxidation state: in a salt it's usually smaller, and in an alloy it also counts how the atoms share the space.", "Our own script averages the atoms' charges, and gives any maximum of the density on a bond between two like atoms of a non-metal or metalloid to those atoms.", "The values leave out spin–orbit coupling.", "The remaining notes are on the crystal's structure and ground state.", "r²SCAN can give a metal moments that are too large, or that the real one lacks, and can choose the wrong order."], "caution": "Some of these results are doubtful; see the notes after them.", "values": {"mean_charges_e": null}, "structure": {"cell": {"a": 19.71, "b": 7.737, "c": 8.436, "beta": 98}, "sites": [["Ba", "4e", 0, 0.0687, 0.25], ["Ba", "8f", 0.0949, 0.4065, 0.9182], ["Ba", "8f", 0.2124, 0.0623, 0.3282], ["Au", "8f", 0.1085, 0.1983, 0.5828]], "relaxed_in": "r²SCAN", "starting_structure": "a calculated one from the Open Quantum Materials Database"}, "ground_state": {"method": "r²SCAN", "program": "our DFT code", "energy_above_hull_meV_per_atom": 9, "magnetic_order": "ferromagnetic", "kind_of_order_is_decided_in_this_method": false}, "notes_on_the_results": {"notes": ["A run for this analysis departs from the ground state's: a moment differs by 1.01 μB. So one of the two isn't converged, or they are in different states. For that reason its figures, which follow, don't count as the crystal's values.", "Bader charges, in e, as each element's mean: Ba +0.74 and Au −1.86.", "Where an element's atoms differ, their charges by site are: Ba1 +0.96, Ba2 +0.73 and Ba3 +0.65.", "The atoms' regions have mean volumes, in Å³, of: Ba 43.4 and Au 50.8."]}, "run_times": {"this_property": ["Our DFT code, r²SCAN single point with Bader charges (14 atoms, 162 k-points, spin-polarised): 14 min on 16 vCPUs (AMD EPYC)."]}}